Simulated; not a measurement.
{"formula": "C14H17NO3S", "space_group": "P2_1", "property": "orbital make-up of the electronic states", "method": {"name": "r²SCAN+rVV10, with Löwdin's projections of the states", "program": "our DFT code", "known_error": "In our tests on 61 crystals, our DFT code and VASP agreed within 0.05 eV on a centre and 1 point on a share nine times in ten, but another choice of orbitals often changes a share by 10 to 60% of itself, and typically moves a centre by 0.1 eV, or by 0.3 for an early metal's d and 0.7 for a metal's p."}, "notes": ["Our DFT code projects the states on free atoms' orbitals, made orthogonal by Löwdin's method, and our own script averages over energy, so counts and shares are approximate.", "A shell's centre is the mean energy of the middle 80% of its filled states, over all its element's atoms, and its marks are the means around their 10% and 90% points. Its count includes its share of the bonds, so a formally empty shell has one too.", "What a shell has below the lowest energy that is counted, as in the 2s bands of N, O and F, is left out, so its count can be short.", "Energies are from the valence-band top, and states are counted down to −12 eV. A shell may have gaps between its marks, so its centre is a mean and needn't be a level. Weight in a distant band can pull a mark far out, and the centre too.", "The shares of the highest filled and the lowest empty state are means over any states that are degenerate with them. Those within 0.3 eV can differ, since a flatter band nearby can outweigh that state.", "The rest of the states lies in shells that aren't named, such as most elements' outer s, or in no orbital, as between the atoms.", "The remaining notes are on the crystal's structure and ground state.", "In a crystal of molecules, the gap in r²SCAN+rVV10 was typically 35 to 45% narrower than by G₀W₀ in our tests."], "structure": {"cell": {"a": 5.592, "b": 8.842, "c": 13.007, "beta": 97.5}, "sites": [["C", "2a", 0.0373, 0, 0.227], ["C", "2a", 0.1053, 0.1832, 0.0976], ["C", "2a", 0.1273, 0.66, 0.9538], ["C", "2a", 0.1954, 0.4756, 0.8223], ["C", "2a", 0.1883, 0.1038, 0.1872], ["C", "2a", 0.215, 0.7468, 0.0503], ["C", "2a", 0.2247, 0.0016, 0.8192], ["C", "2a", 0.275, 0.555, 0.9125], ["C", "2a", 0.273, 0.8092, 0.68], ["C", "2a", 0.3226, 0.4583, 0.3721], ["C", "2a", 0.35, 0.9419, 0.7326], ["C", "2a", 0.4013, 0.3252, 0.4214], ["C", "2a", 0.396, 0.75, 0.603], ["C", "2a", 0.4481, 0.5161, 0.2955], ["H", "2a", 0.0379, 0.9633, 0.8124], ["H", "2a", 0.1156, 0.7505, 0.7003], ["H", "2a", 0.1268, 0.334, 0.5132], ["H", "2a", 0.1369, 0.7028, 0.117], ["H", "2a", 0.1611, 0.8654, 0.0425], ["H", "2a", 0.1652, 0.5173, 0.3922], ["H", "2a", 0.2222, 0.2656, 0.0672], ["H", "2a", 0.2262, 0.1249, 0.82], ["H", "2a", 0.2078, 0.1566, 0.4854], ["H", "2a", 0.3136, 0.397, 0.7894], ["H", "2a", 0.3153, 0.9614, 0.8939], ["H", "2a", 0.3693, 0.1218, 0.2261], ["H", "2a", 0.3359, 0.6457, 0.564], ["H", "2a", 0.3824, 0.2692, 0.5726], ["H", "2a", 0.4109, 0.7409, 0.0683], ["H", "2a", 0.3873, 0.6212, 0.258], ["H", "2a", 0.457, 0.5368, 0.9507], ["O", "2a", 0.0166, 0.7545, 0.3343], ["O", "2a", 0.0698, 0.9898, 0.4293], ["O", "2a", 0.4022, 0.8897, 0.3446], ["N", "2a", 0.271, 0.2657, 0.5026], ["S", "2a", 0.1405, 0.8995, 0.3419]], "relaxed_in": "r²SCAN+rVV10", "starting_structure": "a measured one from the Crystallography Open Database"}, "values": {"filled_shells": {"C 2p": {"electrons_per_atom": 2.9, "centre_eV": -4.01, "lower_mark_eV": -8.7, "upper_mark_eV": -0.4}, "H 1s": {"electrons_per_atom": 0.7, "centre_eV": -5.23, "lower_mark_eV": -9.6, "upper_mark_eV": -2.4}, "O 2p": {"electrons_per_atom": 4.9, "centre_eV": -2.62, "lower_mark_eV": -6.3, "upper_mark_eV": -0.5}, "N 2p": {"electrons_per_atom": 4.0, "centre_eV": -7.42, "lower_mark_eV": -9.4, "upper_mark_eV": -4.2}, "S 3p": {"electrons_per_atom": 1.4, "centre_eV": -6.04, "lower_mark_eV": -9.0, "upper_mark_eV": -3.9}}, "shares_within_0.3_eV_of_the_valence_band_top_percent": {"C 2p": 79, "O 2p": 15, "H 1s": 5, "N 2p": 1, "the rest": 1}, "shares_within_0.3_eV_of_the_conduction_band_bottom_percent": {"C 2p": 85, "H 1s": 4, "O 2p": 2, "S 3p": 1, "the rest": 7}, "shares_of_the_highest_filled_state_percent": {"C 2p": 82, "O 2p": 10, "H 1s": 6, "N 2p": 2, "the rest": 1}, "shares_of_the_lowest_empty_state_percent": {"C 2p": 83, "H 1s": 5, "O 2p": 4, "S 3p": 2, "the rest": 6}}, "ground_state": {"method": "r²SCAN+rVV10", "program": "our DFT code", "energy_above_hull_meV_per_atom": 142, "magnetic_order": "none"}, "run_times": {"this_property": ["Our DFT code, r²SCAN+rVV10 single point with density of states (72 atoms, 45 k-points, 350-point k-mesh for the density of states): 4.5 min on 16 vCPUs (AMD EPYC)."]}}